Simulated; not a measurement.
{"formula": "Sc2RhAs2", "space_group": "P6_3/mmc", "property": "relaxed structure and formation energy", "method": {"name": "r²SCAN", "program": "dft", "known_error": "On compounds other than oxides and halides in our tests, it missed measured formation enthalpies by 0.06 eV per atom and volumes by 1.6% on average. Its competing phases and elements may have used any of our builds. Put on one zero, their energies agreed within 0.13 meV per atom in nine of ten, but about one magnetic run in fifty ended in another state."}, "notes": ["A learned potential took the relaxation's first steps, and DFT finished it. No distortion of lower symmetry was looked for, except any that an order of spins or orbitals brings, so the crystal may be unstable against one.", "The hull is built from a list of measured and predicted phases of these elements, in the same method. Most of those were relaxed by a learned potential and then loosely by DFT, which in a few left the potential's cell as it was.", "In our tests the cohesive energies of 22 transition metals missed by 0.4 eV per atom on average, and a compound carries its elements' errors in proportion.", "The states at the Fermi level are averaged over about 0.1 eV.", "A label such as As1 counts that element's sites, in the structure's order.", "The formation energy is relative to hcp Sc (ferromagnetic in r²SCAN, unlike the real metal; the moments lower that metal by about 40 meV per Sc atom), fcc Rh and black As (not its usual form).", "Our list of phases has no other structure of this formula, so none was compared."], "structure": {"cell": {"a": 4.214, "c": 11.844}, "sites": [["Sc", "4f", "1/3", "2/3", 0.6148], ["Rh", "2b", 0, 0, 0.25], ["As", "2a", 0, 0, 0], ["As", "2c", "1/3", "2/3", 0.25]], "relaxed_in": "r²SCAN", "before_relaxation": {"source": "a calculated one from the Alexandria database", "space_group": "P6_3/mmc", "cell": {"a": 4.241, "c": 11.828}, "sites": [["Sc", "4f", "1/3", "2/3", 0.6132], ["Rh", "2b", 0, 0, 0.25], ["As", "2a", 0, 0, 0], ["As", "2c", "1/3", "2/3", 0.25]]}}, "values": {"formation_energy_eV_per_atom": -1.258, "energy_above_hull_meV_per_atom": 105, "cohesive_energy_eV_per_atom": 5.11, "band_gap_eV": 0.0, "states_at_fermi_level_per_eV_per_atom": 0.25, "unenhanced_sommerfeld_coefficient_mJ_per_K2_per_mol_of_atoms": 0.59, "density_g_per_cm3": 6.25, "volume_Å3_per_atom": 18.21, "magnetic_order": "none", "dimensions_of_bonding": 3, "is_polar": false, "nearest_neighbours_Å": {"Rh–As": 2.43, "Sc–As": 2.79}, "neighbours": {"Sc": "6 As (3 at 2.79 and 3 at 2.91 Å), 3 Rh at 2.91 Å and 4 Sc (1 at 3.20 and 3 at 3.65 Å) [ScAs₆ octahedron, angles 84 to 98°]", "Rh": "5 As (3 at 2.43 and 2 at 2.96 Å) and 6 Sc at 2.91 Å [RhAs₅ trigonal bipyramid]", "As1": "6 Sc at 2.79 Å and 2 Rh at 2.96 Å", "As2": "3 Rh at 2.43 Å and 6 Sc at 2.91 Å"}, "lowest_mixture_of_other_formulas": [{"formula": "ScRhAs", "space_group": "P-62m", "share_of_atoms": 0.6, "formation_energy_eV_per_atom": -1.21, "structure_is_from": "OQMD"}, {"formula": "ScAs", "space_group": "Fm-3m", "share_of_atoms": 0.4, "formation_energy_eV_per_atom": -1.593, "structure_is_from": "the Materials Project"}], "energy_above_that_mixture_meV_per_atom": 105}, "notes_on_the_results": {"notes": ["Through its 6 As, Sc shares faces with 1 Sc and 3 Rh, edges with 9 Sc, and corners with 9 Sc (Sc–As–Sc 131 to 180°) and 6 Rh. Through its 5 As, Rh shares faces with 6 Sc, and corners with 12 Sc and 8 Rh (Rh–As–Rh 120 to 180°).", "No lower state came from starting with parallel or opposed spins.", "Its electrons could fill whole bands, but these overlap the next by at least 1.32 eV."]}, "run_times": {"relaxation_and_ground_state": ["The learned potential PET-MAD, first guess at the structure, which DFT may not use (10 atoms): 14 s on 4 vCPUs (AMD EPYC).", "r²SCAN single point, 9 runs (10 atoms): from 8 s (243 k-points, light settings) to 22 s (243 k-points, spin-polarised, light settings) on 4 vCPUs, summing to 1.9 min.", "r²SCAN single point, 3 runs (20 atoms, spin-polarised, light settings): from 14 s (162 k-points) to 40 s (150 k-points) on 16 vCPUs, summing to 76 s.", "r²SCAN relaxation, 2 runs (10 atoms, 5 steps): 11 s (324 k-points) and 19 s (720 k-points) on 16 vCPUs.", "r²SCAN single point with band energies (10 atoms, 400 k-points, bands at 128 k-points): 12 s on 16 vCPUs (AMD EPYC).", "Together these used 40 vCPU-minutes."]}}